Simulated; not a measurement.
{"material": "amorphous Si₇₇Y₂₃ oxide", "family": "silicate glasses and oxynitrides", "design": {"base": "Si", "second": "Y", "second_percent": 23, "third": null, "third_percent": 0, "fourth": null, "fourth_percent": 0, "nitrogen": 0}, "nominal_atomic_percent": {"O": 65.34, "Si": 26.69, "Y": 7.97}, "method": "One cell of this glass, which learned potentials quenched from the melt and DFT then relaxed. One cell's values scatter about the glass's. Springs kept the hot anions from pairing. So fast a quench leaves more disorder than a real glass has, and the composition may really crystallise or unmix. VASP then calculated the cells in r²SCAN+rVV10 at one k-point, without spin. A cell counts as relaxed if no force is over 0.15 eV/Å. A learned potential proposes how the ions follow a strain or a field, and directions in which it slides are pinned. That can leave one cell's modulus a fifth too high. The moduli are Voigt's averages, an upper bound. Neighbours are counted within 1.32 times the cation's usual distance to its three nearest anions, and their means are over the cations. The mean bond length averages each kind of bond's median. The formation energy is from the elements' crystals and molecules, whose runs had their own cutoff and k-meshes, with no correction. The electrons' responses are plain r²SCAN's. The spectrum is of independent electrons on a finer mesh, with the empty bands raised by HSE06's shift. Tauc's line is fitted where α is 30,000 to 200,000 per cm, and no gap is given where it ends well below the cells' lowest transitions. The index is at 633 nm, from ε∞ in a finite field, with that spectrum's dispersion.", "check_against_measurements": {"summary": "Against measurements on dense films and bulk glasses of oxides and oxynitrides, this method's mean error, and its root-mean-square error in a change, were: density 1% low and 5% (45 cases); Young's modulus 18% low and 21% (29 cases); index 1% high and 3% (34 cases); dielectric constant κ 3% low and 37% (76 cases); Tauc gap 13% low and 23% (31 cases, and 1 with no value). Over amorphous materials of all sorts, they were 1% high and 2% for 50 bond lengths, and 1% high and 13% for 53 coordination numbers. No formation energy or thermal conductivity was compared.", "properties": {"density": {"bar": "met", "least_change_taken_as_resolved": "12%"}, "Young's modulus": {"bar": "missed, with an error in a change of 21% (23% among films), against a bar of 11% and 64% for predicting no change", "least_change_taken_as_resolved": "26%"}, "refractive index": {"bar": "missed, with an error in a change of 4.1% among films, against a bar of 3.5% and 19% for predicting no change", "least_change_taken_as_resolved": "7%"}, "dielectric constant κ": {"bar": "missed, with an error in a change of 37% (45% among films), against a bar of 15% and 90% for predicting no change", "least_change_taken_as_resolved": "57%"}, "Tauc gap": {"bar": "missed, with an error in a change of 23%, against a bar of 9% and 39% for predicting no change", "least_change_taken_as_resolved": "26%"}, "mean bond length": {"bar": "missed, with an error in a change of 2.7% among films, against a bar of 2% and 22% for predicting no change", "least_change_taken_as_resolved": "4%"}, "mean coordination number": {"bar": "missed, with an error in a change of 13% (15% among films), against a bar of 10% and 69% for predicting no change", "least_change_taken_as_resolved": "17%"}}}, "atoms_in_the_cell": {"O": 66, "Si": 27, "Y": 8}, "density_g_per_cm3": 3.052, "youngs_modulus_gpa": 70.734, "mean_coordination": 4.514, "mean_bond_length_angstrom": 1.835, "formation_energy_ev_per_atom": -3.18, "static_dielectric_constant": 6.688, "refractive_index": 1.609, "tauc_gap_ev": 6.607, "bulk_modulus_gpa": 46.844, "shear_modulus_gpa": 28.331, "electronic_dielectric_constant": 2.553, "hse06_gap_between_levels_at_gamma_ev": 6.183, "failures": [], "structure_from_the_learned_potential": {"cubic_cell_side_angstrom": 11.171, "positions_angstrom": {"O": [[11.038, 7.874, 1.994], [8.632, 6.859, 9.255], [4.028, 10.782, 10.32], [10.894, 10.97, 7.235], [4.035, 9.402, 5.75], [7.759, 0.882, 3.772], [4.527, 10.976, 7.704], [2.704, 4.123, 8.884], [0.843, 3.375, 5.268], [7.668, 0.183, 6.94], [3.549, 3.586, 1.854], [4.264, 2.021, 9.206], [1.723, 1.727, 9.806], [0.886, 3.393, 1.561], [7.258, 8.706, 8.026], [6.424, 5.557, 0.41], [2.039, 5.771, 1.08], [5.62, 4.783, 6.227], [6.499, 7.885, 3.216], [0.915, 9.264, 9.109], [6.395, 0.442, 9.301], [1.971, 8.055, 4.367], [7.76, 9.317, 5.061], [9.95, 2.031, 5.921], [10.717, 9.511, 4.684], [11.013, 7.13, 10.334], [7.839, 4.106, 9.89], [5.937, 9.642, 1.334], [9.086, 5.672, 0.378], [4.114, 5.75, 10.358], [0.714, 1.048, 2.704], [1.967, 6.678, 8.994], [6.933, 2.928, 5.103], [1.987, 10.117, 1.766], [10.733, 0.429, 10.037], [2.036, 4.847, 3.487], [9.684, 4.7, 5.216], [8.949, 8.322, 0.243], [10.529, 10.255, 1.008], [4.121, 6.161, 7.784], [6.22, 2.369, 7.501], [5.438, 0.606, 5.176], [3.296, 2.663, 4.352], [8.565, 1.955, 8.648], [2.999, 4.719, 5.952], [4.048, 8.67, 3.192], [8.26, 0.102, 0.124], [10.169, 2.903, 3.409], [9.929, 1.673, 1.154], [8.656, 6.757, 6.629], [2.19, 10.942, 4.391], [7.751, 3.517, 1.284], [9.876, 8.679, 7.857], [3.318, 1.011, 2.299], [5.585, 2.11, 2.99], [11.018, 6.918, 5.324], [1.105, 8.785, 6.655], [4.271, 6.881, 5.2], [5.866, 7.762, 10.23], [4.657, 7.245, 1.316], [7.976, 4.186, 7.293], [8.742, 9.2, 2.656], [10.303, 3.773, 8.624], [2.124, 8.432, 11.019], [8.708, 6.932, 4.077], [2.26, 1.948, 7.364]], "Si": [[9.523, 6.303, 5.326], [4.268, 5.663, 6.272], [6.675, 3.616, 6.542], [5.361, 8.436, 2.208], [2.263, 3.923, 4.786], [0.086, 9.48, 7.7], [7.771, 4.701, 0.228], [3.216, 5.648, 9.036], [3.954, 2.376, 2.838], [11.051, 2.313, 2.196], [3.579, 8.291, 4.722], [5.275, 6.581, 11.1], [2.113, 4.438, 1.886], [10.403, 3.265, 4.996], [0.548, 8.378, 5.177], [6.424, 1.574, 4.385], [7.236, 1.225, 8.078], [8.546, 7.75, 7.896], [7.95, 8.333, 3.787], [9.864, 0.307, 0.171], [4.703, 0.462, 9.161], [8.731, 3.641, 8.635], [9.889, 8.857, 1.567], [2.762, 2.501, 8.832], [1.23, 7.786, 9.871], [2.043, 0.114, 2.857], [9.456, 6.941, 10.635]], "Y": [[3.352, 0.544, 5.959], [7.583, 1.534, 1.682], [11.112, 1.773, 8.256], [6.109, 9.791, 6.486], [2.032, 7.77, 1.92], [1.884, 10.72, 10.793], [9.358, 11.063, 5.397], [6.879, 9.522, 10.549]]}}, "structure_relaxed_by_dft": {"cubic_cell_side_angstrom": 11.117, "positions_angstrom": {"O": [[11.009, 7.816, 2.007], [8.628, 6.813, 9.187], [4.023, 10.706, 10.287], [10.917, 10.952, 7.176], [4.001, 9.383, 5.77], [7.711, 0.835, 3.705], [4.527, 10.958, 7.684], [2.691, 4.116, 8.859], [0.81, 3.362, 5.274], [7.658, 0.185, 6.921], [3.495, 3.567, 1.823], [4.278, 2.039, 9.24], [1.738, 1.722, 9.815], [0.832, 3.351, 1.51], [7.194, 8.674, 8.018], [6.342, 5.444, 0.564], [2.004, 5.735, 1.02], [5.56, 4.723, 6.108], [6.504, 7.888, 3.142], [0.88, 9.21, 9.089], [6.382, 0.46, 9.279], [1.986, 8.005, 4.347], [7.735, 9.282, 5.037], [9.868, 2.03, 5.923], [10.677, 9.444, 4.661], [10.975, 7.038, 10.301], [7.718, 4.145, 9.821], [5.913, 9.684, 1.3], [9.009, 5.595, 0.394], [4.096, 5.718, 10.339], [0.68, 1.02, 2.709], [1.983, 6.663, 8.917], [6.966, 2.895, 5.065], [1.981, 10.039, 1.784], [10.691, 0.447, 9.922], [1.952, 4.823, 3.438], [9.591, 4.678, 5.181], [8.92, 8.241, 0.255], [10.548, 10.165, 0.908], [4.164, 6.109, 7.757], [6.176, 2.362, 7.448], [5.419, 0.609, 5.151], [3.264, 2.69, 4.344], [8.516, 1.988, 8.631], [2.928, 4.781, 5.907], [4.063, 8.719, 3.2], [8.245, 0.007, 0.054], [10.094, 2.873, 3.395], [9.857, 1.604, 1.133], [8.59, 6.761, 6.566], [2.154, 10.879, 4.41], [7.701, 3.344, 1.213], [9.789, 8.712, 7.784], [3.284, 1.002, 2.32], [5.541, 2.115, 2.977], [10.983, 6.852, 5.307], [1.11, 8.711, 6.645], [4.298, 6.887, 5.172], [5.942, 7.623, 10.242], [4.61, 7.261, 1.33], [7.916, 4.206, 7.255], [8.747, 9.222, 2.629], [10.242, 3.813, 8.608], [2.13, 8.378, 10.969], [8.693, 6.922, 4.013], [2.285, 1.953, 7.37]], "Si": [[9.469, 6.281, 5.28], [4.251, 5.652, 6.225], [6.647, 3.603, 6.483], [5.343, 8.473, 2.184], [2.209, 3.938, 4.762], [0.092, 9.453, 7.663], [7.693, 4.616, 0.26], [3.225, 5.632, 9.0], [3.916, 2.381, 2.83], [10.953, 2.273, 2.173], [3.579, 8.289, 4.709], [5.26, 6.5, 0.005], [2.05, 4.405, 1.836], [10.315, 3.249, 4.976], [0.563, 8.313, 5.159], [6.407, 1.566, 4.341], [7.208, 1.238, 8.044], [8.495, 7.73, 7.852], [7.943, 8.33, 3.74], [9.834, 0.28, 0.112], [4.694, 0.473, 9.151], [8.666, 3.677, 8.608], [9.88, 8.805, 1.542], [2.771, 2.502, 8.846], [1.226, 7.73, 9.829], [2.015, 0.094, 2.873], [9.412, 6.855, 10.595]], "Y": [[3.329, 0.559, 5.955], [7.439, 1.363, 1.596], [11.074, 1.823, 8.194], [6.082, 9.762, 6.442], [2.053, 7.712, 1.916], [1.867, 10.657, 10.762], [9.337, 11.012, 5.362], [6.851, 9.448, 10.431]]}}, "run_times": ["melt and quench on the learned potential PET-MAD-S 1.6 (with VASP's single points, to correct its pressure), 6 runs (98 to 101 atoms): 4,347 to 7,989 s each on 4 vCPUs (AMD EPYC, Intel Xeon).", "r²SCAN+rVV10 relaxation in VASP, 6 runs (98 to 101 atoms): 223 to 886 s each on 16 vCPUs (AMD EPYC, Intel Xeon).", "r²SCAN response to a field in VASP, 4 runs (101 atoms): 926 to 1,948 s each on 16 vCPUs (AMD EPYC, Intel Xeon).", "r²SCAN+rVV10 force constants in VASP, 4 runs (101 atoms): 650 to 3,383 s each on 16 vCPUs (AMD EPYC).", "r²SCAN+rVV10 elastic constants in VASP, 6 runs (98 to 101 atoms): 940 to 1,371 s each on 16 vCPUs (AMD EPYC).", "HSE06 levels in VASP, 4 runs (101 atoms): 181 to 242 s each on 16 vCPUs (AMD EPYC).", "r²SCAN optical spectrum in VASP, 4 runs (101 atoms): 385 to 689 s each on 16 vCPUs (AMD EPYC, Intel Xeon)."]}